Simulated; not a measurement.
{"formula": "CsGdMnS3", "space_group": "Cmcm", "property": "Bader charges", "method": {"name": "r²SCAN+rVV10, with Bader's analysis of the density", "program": "our DFT code", "known_error": "In our tests on over 100 crystals, our DFT code's and VASP's mean charges of an element differed by 0.01 e in the median, and by about 0.3 e at most, in perchlorates, where our DFT code's match a calculation with all the electrons."}, "notes": ["A Bader charge is not an oxidation state: in a salt it's usually smaller, and in an alloy it also counts how the atoms share the space.", "Our own script averages the atoms' charges, and gives any maximum of the density on a bond between two like atoms of a non-metal or metalloid to those atoms.", "The remaining notes are on the crystal's structure and ground state.", "Without a U, the gap in r²SCAN+rVV10 of a compound with moments on an open d shell can be several times too narrow.", "r²SCAN+rVV10 can choose the wrong magnetic order, or give one to a crystal that really has none."], "values": {"mean_charges_e": {"Cs": 0.82, "Gd": 1.91, "Mn": 1.13, "S": -1.29}, "mean_basin_volumes_Å3": {"Cs": 37.2, "Gd": 16.5, "Mn": 13.2, "S": 33.0}}, "structure": {"cell": {"a": 4.063, "b": 15.219, "c": 10.741}, "sites": [["Cs", "4c", 0, 0.2629, 0.25], ["Gd", "4a", 0, 0, 0], ["Mn", "4c", 0, 0.5406, 0.25], ["S", "4c", 0, 0.9521, 0.25], ["S", "8f", 0, 0.3831, 0.5594]], "relaxed_in": "r²SCAN+rVV10", "starting_structure": "a calculated one from the Open Quantum Materials Database"}, "ground_state": {"method": "r²SCAN+rVV10", "program": "our DFT code", "energy_above_hull_meV_per_atom": 0, "magnetic_order": "antiferromagnetic"}, "run_times": {"this_property": ["Our DFT code, r²SCAN+rVV10 single point with Bader charges (24 atoms, 60 k-points, spin-polarised): 77 s on 16 vCPUs (AMD EPYC)."]}}